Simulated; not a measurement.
{"formula": "BiCu3S3", "space_group": "P2_12_12_1", "property": "the band gap in the modified Becke–Johnson potential, a semilocal stand-in for a hybrid", "method": {"name": "the mBJ potential, starting from the crystal as relaxed in r²SCAN", "program": "VASP 6.6.1", "run_in": "mBJ", "in_general": "Tran and Blaha's potential (2009) is made for gaps. It is self-consistent on the ground state's structure and magnetic order, without spin–orbit coupling. In our tests against measured gaps, it erred by 0.2 eV without bias for 29 common s–p semiconductors, where r²SCAN was 0.55 too low. mBJ averaged 0.7 too low for wide-gap insulators, 0.4 for empty d shells and 1.3 for copper(I). Open d shells can be far off. VASP gives the potential and its levels, and our own scripts find the band edges.", "caveats": ["The authors of mBJ fitted its two parameters to the measured band gaps of 23 solids, and this crystal may have been among them."]}, "structure": {"cell": {"a": 6.659, "b": 7.73, "c": 10.46}, "sites": [["Bi", "4a", 0.1232, 0.1961, 0.263], ["Cu", "4a", 0.0256, 0.5599, 0.5417], ["Cu", "4a", 0.0645, 0.1734, 0.5962], ["Cu", "4a", 0.1282, 0.3637, 0.9145], ["S", "4a", 0.0932, 0.8088, 0.4271], ["S", "4a", 0.1019, 0.8271, 0.0585], ["S", "4a", 0.118, 0.5514, 0.7491]], "relaxed_in": "r²SCAN", "starting_structure": "a measured one from the Crystallography Open Database"}, "values": {"band_gap_in_mBJ_in_eV": 1.03, "excess_of_the_least_direct_gap_over_the_band_gap_in_mBJ_in_eV": 0.15}, "notes_on_the_results": {"notes": ["Band gap in mBJ, by VASP, on the structure that r²SCAN gave: 1.03 eV, indirect, from Γ to a point near k = (0.5, 0.12, 0.5). The least direct gap is 1.18 eV, at a point near k = (0, 0.18, 0). Here k is in the reciprocal axes of the conventional cell.", "The potential's strength c, which follows from the cell's mean of |∇ρ|/ρ, is 1.25. Becke and Johnson's own potential has c = 1.", "Band gap in r²SCAN itself, by our DFT code in the ground state: 1.00 eV, indirect, from Γ to a point near k = (0.5, 0.12, 0.5)."]}, "run_times": {"this_calculation": ["VASP, mBJ ground state and band-edge search (28 atoms, 36 k-points): 43 min on 16 vCPUs (AMD EPYC)."]}}